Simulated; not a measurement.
{"formula": "Ba4AuBi2", "space_group": "R-3m", "property": "Mössbauer parameters", "of": {"nucleus": "197Au"}, "method": {"name": "r²SCAN+rVV10", "program": "dft", "known_error": "Those of linear gold(I) were 11 to 38% too small, and those of square-planar gold(III) up to 1.9 mm/s off, most of all where the measured one is near zero."}, "notes": ["Spin–orbit coupling is left out, which can move the gradients at and beside Au and Bi. In our tests it moved some heavy elements' by next to nothing, and Bi's in Bi₂Se₃ by over half.", "The line was fitted to shifts from −1.47 to +2.45 mm/s, so one outside that range may be further off."], "values": {"sites": {"Au": {"isomer_shift_mm_per_s": null, "quadrupole_splitting_mm_per_s": -0.06, "Vzz_1e21_V_per_m2": -0.58, "asymmetry": 0, "Vzz_axis": "along c (towards a neighbouring Ba)"}}}, "structure": {"cell": {"a": 5.877, "c": 28.832}, "sites": [["Ba", "6c", 0, 0, 0.1207], ["Ba", "6c", 0, 0, 0.3705], ["Au", "3a", 0, 0, 0], ["Bi", "6c", 0, 0, 0.246]], "relaxed_in": "r²SCAN+rVV10", "starting_structure": "a calculated one from the Alexandria database"}, "ground_state": {"method": "r²SCAN+rVV10", "program": "dft", "energy_above_hull_meV_per_atom": 62, "magnetic_order": "none"}, "notes_on_the_results": {"notes": ["The parameters are for atoms at rest. Velocities are for the γ ray of 77.3 keV. The splitting has the sign of eQVzz, for the ground level's tabulated quadrupole moment Q of +547 mb (Stone, IAEA, INDC(NDS)-0833, 2021).", "At Au the isomer shift comes out as +7.55 mm/s.", "At Au, a coarser mesh of k-points changes the quadrupole splitting by 0.01 mm/s.", "By Löwdin's projections in the DFT code, Au's d orbitals hold 9.76 electrons, and dxy + dx²−y² − (dxz + dyz)/2 − dz² is 0.00, with z along the axis of Vzz. These counts move charge from anions to cations, so they compare only between sites with like neighbours, and to about 0.03 electron. A positive imbalance makes Vzz more positive, but uneven p orbitals, which aren't counted, often outweigh it.", "The isomer shift is against a source in Pt, from the density at the nucleus by a straight line that is fitted to the measured shifts of 12 sites. It misses those by nearly a fifth of their range, so the shift isn't given as a value."]}, "run_times": {"this_property": ["r²SCAN+rVV10 single point with electric field gradients (7 atoms, 1,372 k-points): 89 s on 4 vCPUs (Intel Xeon).", "r²SCAN+rVV10 single point with electric field gradients on a coarser k-mesh as a check (7 atoms, 864 k-points): 54 s on 4 vCPUs (Intel Xeon).", "r²SCAN+rVV10 single point (7 atoms, 338 k-points): 28 s on 4 vCPUs (AMD EPYC).", "Together these used 11 vCPU-minutes."]}}